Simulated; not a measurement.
{"formula": "CsNaFe2I8", "space_group": "P-3", "property": "magnetic ordering temperature, exchange couplings and magnons", "method": {"name": "r²SCAN+U+rVV10 (U = 2.5 eV on Fe) fit to collinear orders' energies, with a classical Monte Carlo", "program": "The DFT code and UppASD 6.0.2", "known_error": "On oxides and fluorides with a U it was mostly too low, and came within a quarter of the measured ordering temperature for 7 of 9 in our first test but only 1 of 11 in a second, where it gave 0.1 to 2 times the measured one, and it was far too high for a ferromagnetic iodide."}, "notes": ["The couplings are from the energies of collinear orders, with the relaxed crystal held. 10 runs were made, in cells of up to 24 atoms. The k-meshes have 12 to 24 points.", "The Curie–Weiss temperature is much rougher than an ordering temperature, and can have the wrong sign where couplings compete.", "A coupling's neighbours are the number of such pairs that an atom of its first site has, on average.", "With the same couplings, quantum spins S would have mean-field and Curie–Weiss temperatures (S + 1)/S times as large as these classical ones.", "With a U the couplings and magnons may still be too strong. Classical spins order too low, which can hide that in the temperature.", "The values leave out spin–orbit coupling.", "The remaining notes are on the crystal's structure and ground state.", "In our tests on five chlorides and bromides, the gap in r²SCAN with a U was up to 1.5 eV too narrow.", "With spin–orbit coupling a gap in r²SCAN+U+rVV10 is usually too narrow, so it needn't be nearer the real one than the gap without.", "r²SCAN+U+rVV10 can choose the wrong magnetic order, or give one to a crystal that really has none."], "caution": "Some of these results are doubtful; see the notes after them.", "structure": {"cell": {"a": 7.32, "c": 10.537}, "sites": [["Cs", "1a", 0, 0, 0], ["Na", "1b", 0, 0, 0.5], ["Fe", "2d", "1/3", "2/3", 0.246], ["I", "2d", "1/3", "2/3", 0.0038], ["I", "6g", -0.006, 0.3396, 0.3199]], "relaxed_in": "r²SCAN+U+rVV10 (U = 2.5 eV on Fe)", "starting_structure": "a calculated one from the Alexandria database"}, "values": {"neel_temperature_K": 7.5, "mean_field_temperature_K": 27, "curie_weiss_temperature_K": -80, "model_keeps_the_order": true, "magnon_bandwidth_meV": 4.7, "fastest_magnon_speed_km_per_s": 1.8, "mean_spins_with_what_they_induce_μB": {"Fe": 5.0}, "chief_couplings": [{"pair": "Fe–Fe", "distance_Å": 6.69, "neighbours": 3, "spins": "67% opposed", "J_meV": -2.56}, {"pair": "Fe–Fe", "distance_Å": 6.82, "neighbours": 3, "spins": "67% opposed", "J_meV": -0.75}, {"pair": "Fe–Fe", "distance_Å": 7.32, "neighbours": 6, "spins": "67% opposed", "J_meV": -1.78}]}, "ground_state": {"method": "r²SCAN+U+rVV10", "program": "dft", "energy_above_hull_meV_per_atom": 46, "magnetic_order": "antiferromagnetic"}, "notes_on_the_results": {"notes": ["They are fitted to E = −Σ J e·e over pairs of unit vectors, so a positive J favours parallel spins. There are 3 couplings, out to 7.3 Å, which take in those of longer bonds. The fit misses the energies by 0.45 meV per spin, where those energies span 14 meV per spin. So large a misfit could hide weak couplings that matter, so the results are rough.", "All of one atom's couplings add up to: Fe +6.86 meV. In such a sum each counts as positive where it favours this order. In the model, parallel spins lie 14 meV per spin above this order, with the structure held.", "Cooled in UppASD, the model ends in a spiral or canted state, under 0.01 meV per spin below this order. That gain is only 0.1% of the cooled state's energy. In that state the Fe–Fe pairs at 7.32 Å that are parallel in this order have a mean cosine of +0.84, and the Fe–Fe pairs at 7.32 Å that are opposed in this order have a mean cosine of −0.96. That is so near to this order that it counts as the same.", "In one direction its order has next to no stiffness, since its layers or chains are hardly coupled or since couplings cancel, and a lone layer or chain of such spins never quite orders. So the Monte Carlo's figure is only an estimate: the temperature at which the order spreads across the finite sample that was simulated, or across one of its layers. Whether and where the real crystal orders would depend on its anisotropy and on quantum fluctuations, which are left out. Couplings that oppose this order cancel 50% of those that favour it. The Monte Carlo's figure is sensitive to errors in that share.", "The magnons are from linear spin-wave theory without anisotropy. The long waves' speed in the slowest direction couldn't be settled.", "The remaining notes are on the crystal's structure and ground state.", "The ground state's band edges weren't searched for again with spin–orbit coupling, so its gap with that may be too wide."]}, "run_times": {"this_property": ["r²SCAN+U+rVV10 single point, 8 runs (24 atoms, 12 k-points, spin-polarised): 9 to 17 s each on 16 vCPUs, summing to 93 s.", "r²SCAN+U+rVV10 single point, 2 runs (12 atoms, 24 k-points, spin-polarised): 28 to 36 s each on 4 vCPUs (Intel Xeon).", "UppASD, classical Heisenberg Monte Carlo temperature scan with the model's ground state and spin waves (4 spins and 24 couplings per cell, supercells of some thousands of spins): 51 s on 16 vCPUs (AMD EPYC).", "Together these used 43 vCPU-minutes."]}}